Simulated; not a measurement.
{"formula": "K4TlF5", "space_group": "I4/m", "property": "relaxed structure and formation energy", "method": {"name": "r²SCAN", "program": "our DFT code", "known_error": "On oxides and halides in our tests, it missed measured formation enthalpies by 0.07 eV per atom and volumes by 1% on average. Its competing phases and elements may have used any of our builds. Put on one zero, their energies agreed within 0.13 meV per atom in nine of ten, but about one magnetic run in fifty ended in another state."}, "notes": ["A learned potential took the relaxation's first steps, and DFT finished it. No distortion of lower symmetry was looked for, except any that an order of spins or orbitals brings, so the crystal may be unstable against one.", "The values with spin–orbit coupling rest on a further run, with no atom moved. All the others leave it out. In our tests on six compounds, our DFT code and VASP differed by 0.01 eV per atom on average in the coupling's effect on the formation energy.", "The hull is built from a list of measured and predicted phases of these elements, in the same method. Most of those were relaxed by a learned potential and then loosely by DFT, which in a few left the potential's cell as it was.", "Without spin–orbit coupling, which lowers free atoms of Tl, Pb, Bi and Po, the cohesive energy is too high.", "A label such as F1 counts that element's sites, in the structure's order.", "The formation energy is relative to bcc K, hcp Tl and F₂ molecules.", "Without spin–orbit coupling, the gap in r²SCAN of a halide of Tl or Pb is typically about 10% too narrow.", "With spin–orbit coupling a gap in r²SCAN is usually too narrow, so it needn't be nearer the real one than the gap without."], "values": {"formation_energy_eV_per_atom": -2.708, "energy_above_hull_meV_per_atom": 11, "cohesive_energy_eV_per_atom": 3.7, "band_gap_eV": 4.85, "gap_is_direct": false, "least_direct_gap_eV": 4.96, "density_g_per_cm3": 3.91, "volume_Å3_per_atom": 19.38, "magnetic_order": "none", "formation_energy_with_spin_orbit_eV_per_atom": -2.69, "band_gap_with_spin_orbit_eV": 4.39, "least_direct_gap_with_spin_orbit_eV": 4.4, "dimensions_of_bonding": 3, "is_polar": false, "nearest_neighbours_Å": {"K–F": 2.63, "Tl–F": 2.69}, "neighbours": {"K": "6 F at 2.63 to 2.70 Å [KF₆ octahedron]", "Tl": "6 F (2 at 2.69 and 4 at 2.76 Å) [TlF₆ octahedron]", "F1": "2 Tl at 2.69 Å and 4 K at 2.70 Å", "F2": "5 K at 2.63 to 2.69 Å and 1 Tl at 2.76 Å"}, "shortest_distances_of_other_pairs_Å": {"K–K": 3.77, "K–Tl": 3.77}, "lowest_mixture_of_other_formulas": [{"formula": "KF", "space_group": "Fm-3m", "share_of_atoms": 0.8, "formation_energy_eV_per_atom": -2.929, "structure_is_from": "the Materials Project"}, {"formula": "TlF", "space_group": "Pbcm", "share_of_atoms": 0.2, "formation_energy_eV_per_atom": -1.882, "structure_is_from": "the Materials Project"}], "energy_above_that_mixture_meV_per_atom": 11}, "structure": {"cell": {"a": 8.493, "c": 5.373}, "sites": [["K", "8h", 0.199, 0.3972, 0], ["Tl", "2a", 0, 0, 0], ["F", "2b", 0, 0, 0.5], ["F", "8h", 0.1034, 0.6919, 0]], "relaxed_in": "r²SCAN", "before_relaxation": {"source": "a calculated one from the Alexandria database", "space_group": "I4/m", "cell": {"a": 8.653, "c": 5.474}, "sites": [["K", "8h", 0.1988, 0.3977, 0], ["Tl", "2a", 0, 0, 0], ["F", "2b", 0, 0, 0.5], ["F", "8h", 0.1033, 0.6928, 0]]}}, "notes_on_the_results": {"notes": ["Through its 6 F, Tl shares corners with 2 Tl (Tl–F–Tl 180°). That count leaves out K.", "Another structure of this formula, one from Alexandria in space group I4, is level with the crystal, and has nearly the same volume.", "No moments survive from a start with parallel spins.", "The band gap is indirect, from the zone-boundary point k = (0.5, 0.5, 0.5) to the zone-boundary point k = (0.5, 0.5, 0). The least direct gap lies at the zone-boundary point k = (0.5, 0, 0.5). Here k is in the reciprocal axes of the conventional cell."]}, "run_times": {"relaxation_and_ground_state": ["The learned potential PET-MAD, first guess at the structure, which DFT may not use (10 atoms): 20 s on 4 vCPUs (AMD EPYC).", "Our DFT code, r²SCAN single point, 3 runs (10 atoms): from 4 s (32 k-points) to 6 s (45 k-points, spin-polarised) on 4 vCPUs (AMD EPYC), summing to 15 s.", "Our DFT code, r²SCAN relaxation (10 atoms, 45 k-points, 4 steps): 4 s on 4 vCPUs (AMD EPYC).", "Our DFT code, r²SCAN single point with band energies, 2 runs (10 atoms, 45 k-points): 4 s (bands at 18 k-points) and 5 s (bands at 43 k-points) on 4 vCPUs (AMD EPYC).", "Our DFT code, r²SCAN+SOC single point with band energies (10 atoms, 32 k-points, bands at 8 k-points): 9 s on 4 vCPUs (AMD EPYC).", "Our DFT code, r²SCAN+SOC single point with band energies (10 atoms, 32 k-points, with a search for the band edges over many further k-points): 5 s on 16 vCPUs (AMD EPYC).", "Together these used 5.1 vCPU-minutes."]}}